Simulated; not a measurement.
{"material": "YGe", "space_group": "Cmcm (63)", "method": "Plane-wave PAW DFT in our DFT code, on a perfect, fully ordered crystal, which may really be disordered, or stable only at another pressure or temperature. The main method, r²SCAN, relaxed it at 0 K within its space group, and searched its primitive cell for a lower electronic or magnetic state. Its Fermi surface is in r²SCAN, PBEsol, LAK (the meta-GGA of Lebeda, Aschebrock and Kümmel), HSE06 and r²SCAN with spin–orbit coupling, all from that structure and any moments, with no further search. Spin–orbit coupling is left out unless it's named. The interpolated bands were cut into sheets at a row of energies, for a thermal mean at 295 K, and Chambers's formula was summed over the electrons' semiclassical orbits on them, without magnetic breakdown. Except in any section on phonons, the scattering isn't calculated. Every state is assumed to have either the same mean free path λ or the same relaxation time, whose size then cancels from the weak-field Hall coefficient.", "definitions": "The Hall tensor R is that of E = (R B) × J, and is negative for electrons. Its mean is a third of its trace. The Hall density is 1/|eR|, from that mean, and counts the carriers only for a single round pocket. ρλ is the resistivity times an equal path, and its mean is that of the mean conductivity. The Hall mobility is the size of the mean R over the mean resistivity, so in an anisotropic metal it mixes directions. It's left out where the anisotropy is extreme, or puts it above the mobility for every choice of axes. The ballistic conductance is per area of the named plane. x lies along a, y in the plane of a and b, and z at right angles to both.", "tests": "Our tests, as shares of a Hall tensor's largest component (or of 0.5e-10 m³/C, if that is more), for assumed scattering: in the main method, finer meshes and sheets moved about 4,000 metals' tensors at 0 K by a median 0.3%, about one in 100 by over 10%, and the worst by 56%. Our own sum over the triangles stands in for the orbits where the usual sheets failed, where ρλ differs over tenfold between directions, or where the tensors at 0 and 295 K lie very far apart. In PBEsol, VASP with BoltzTraP2 repeated 131 cells of up to 8 atoms within a median 2.5% for equal paths and 5% for equal times, though a tenth were over about 20% off, and the worst 73%. The finer settings moved the mean transverse magnetoresistance at 100 T nm by a median 0.3% of itself and up to 20%, where it's over 0.001%. HSE06's k-mesh is twice as coarse as the others', and neither it nor the phonons' meshes were tested.", "lab_check": "Our Hall coefficients missed their lab check, which was fixed beforehand for equal paths. In 15 nonmagnetic compounds at room temperature, two of them silicides and none an aluminide, the main method's differed from the measured ones by a median 59%, with one sign wrong, and 5 of 14 elements' signs were wrong too. For equal times the compounds' differed by 57%, with no sign wrong. With the phonons' own scattering they differed by 39%, with no sign wrong, in the 14 that gave a value. Most of the measurements are of films or were read off figures, and three doubtful ones were left out. Other studies of three of our worst misses, which we looked for only afterwards, differ from those used by up to tenfold and lie nearer to ours, so these figures may overstate our errors up to twofold.", "series": ["The Ge–Y system: Hall coefficients", "Crystals in Cmcm with 2 Ge and 2 X in the primitive cell: Hall coefficients", "Crystals in Cmcm with 2 Y and 2 X in the primitive cell: Hall coefficients"], "doubts": ["Some of these results are doubtful; see the notes after them."], "with_the_phonons'_scattering": {"method": "The linearised Boltzmann equation was solved at 295 K, at each functional's own 0 K lattice and without spin–orbit coupling, with harmonic phonons and their couplings from density-functional perturbation theory. It leaves out thermal expansion, anharmonicity, defects and all other scattering. The mean free path is ρλ over the resistivity, averaged over three axes.", "by_method": {"r²SCAN": {"Hall_coefficient_1e-10_m3_C": {"field along a": 0.276, "field along b": 4.82, "field along c": 9.89, "mean": 4.99}, "resistivity_uohm_cm": {"along a": 92.3, "along b": 41.8, "along c": 14.2, "mean": 28.6}, "mean_free_path_nm": 7.25, "Hall_mobility_cm2_V_s": 17.0, "cell_lengths_A": [4.285, 10.728, 3.956]}, "PBEsol": {"Hall_coefficient_1e-10_m3_C": {"field along a": 0.279, "field along b": 4.88, "field along c": 10.8, "mean": 5.31}, "resistivity_uohm_cm": {"along a": 80.1, "along b": 36.9, "along c": 12.4, "mean": 25.0}, "mean_free_path_nm": 7.89, "Hall_mobility_cm2_V_s": 21.0, "cell_lengths_A": [4.245, 10.614, 3.911]}, "RPBE": {"Hall_coefficient_1e-10_m3_C": {"field along a": -0.529, "field along b": 3.82, "field along c": 9.03, "mean": 4.11}, "resistivity_uohm_cm": {"along a": 93.7, "along b": 43.9, "along c": 14.7, "mean": 29.6}, "mean_free_path_nm": 6.82, "Hall_mobility_cm2_V_s": 14.0, "cell_lengths_A": [4.327, 10.856, 4.005]}}, "the_resistivity's_lab_check": "This method missed its lab check. At room temperature the main method differed from the measured phonon-limited resistivities of 10 compounds by a factor of 1.6 on average (7 too low). Studies of one compound can differ by 70%. It differed from 16 less certain values, most of which include defects' resistance, by a factor of 1.9 on average (15 too low)."}, "Hall_coefficient_at_295_K_for_assumed_scattering_1e-10_m3_C": {"r²SCAN": {"equal_mean_free_paths": {"field along a": -0.101, "field along b": 1.99, "field along c": 5.42, "mean": 2.44}, "equal_relaxation_times": {"field along a": -0.012, "field along b": 6.23, "field along c": 8.5, "mean": 4.91}}, "PBEsol": {"equal_mean_free_paths": {"field along a": -0.492, "field along b": 1.29, "field along c": 4.43, "mean": 1.74}, "equal_relaxation_times": {"field along a": -0.37, "field along b": 5.41, "field along c": 8.17, "mean": 4.4}}, "LAK": {"equal_mean_free_paths": {"field along a": 0.006, "field along b": 2.41, "field along c": 6.0, "mean": 2.81}, "equal_relaxation_times": {"field along a": 0.101, "field along b": 6.36, "field along c": 8.96, "mean": 5.14}}, "HSE06": {"equal_mean_free_paths": {"field along a": -0.06, "field along b": 2.18, "field along c": 5.79, "mean": 2.64}, "equal_relaxation_times": {"field along a": 0.002, "field along b": 5.83, "field along c": 9.17, "mean": 5.0}}, "r²SCAN with spin–orbit coupling": {"equal_mean_free_paths": {"field along a": -0.183, "field along b": 2.07, "field along c": 5.61, "mean": 2.5}, "equal_relaxation_times": {"field along a": -0.112, "field along b": 6.61, "field along c": 8.53, "mean": 5.01}}}, "its_mean_for_equal_paths": {"sign": "All 5 methods with a value have it positive, though they share that assumption.", "range_across_methods_1e-10_m3_C": 1.07, "as_percent_of_their_mean_size": 44.0}, "from_that_mean": {"r²SCAN": {"sign": "as of holes", "Hall_density_1e22_per_cm3": 2.56, "Hall_density_per_atom": 0.582, "Hall_mobility_for_each_nm_of_path_cm2_V_s": 1.33}, "PBEsol": {"sign": "as of holes", "Hall_density_1e22_per_cm3": 3.58, "Hall_density_per_atom": 0.815, "Hall_mobility_for_each_nm_of_path_cm2_V_s": 0.965}, "LAK": {"sign": "as of holes", "Hall_density_1e22_per_cm3": 2.22, "Hall_density_per_atom": 0.506, "Hall_mobility_for_each_nm_of_path_cm2_V_s": 1.53}, "HSE06": {"sign": "as of holes", "Hall_density_1e22_per_cm3": 2.37, "Hall_density_per_atom": 0.538, "Hall_mobility_for_each_nm_of_path_cm2_V_s": 1.43}, "r²SCAN with spin–orbit coupling": {"sign": "as of holes", "Hall_density_1e22_per_cm3": 2.5, "Hall_density_per_atom": 0.568, "Hall_mobility_for_each_nm_of_path_cm2_V_s": 1.35}}, "by_band_in_r²SCAN_for_equal_paths": {"about": "The bands near the Fermi level, upwards in energy, but for those with next to no part. Two that a screw axis sticks together on a face of the zone count as one.", "bands": [{"percent_of_the_conductivity": 0.0, "part_of_the_mean_Hall_coefficient_1e-10_m3_C": 0.056}, {"percent_of_the_conductivity": 100.0, "part_of_the_mean_Hall_coefficient_1e-10_m3_C": 2.38}]}, "magnetoresistance": {"about": "The rise of the resistivity in a field, in % and to no finer than 0.001, for equal paths. It depends only on the field times the path. A mean is over fields and currents along x, y and z. These values have no lab check.", "transverse_mean": {"r²SCAN": {"100 T nm": 0.75, "1000 T nm": 30.0}, "PBEsol": {"100 T nm": 1.0, "1000 T nm": 31.0}, "LAK": {"100 T nm": 0.64, "1000 T nm": 29.0}, "HSE06": {"100 T nm": 0.68, "1000 T nm": 29.0}, "r²SCAN with spin–orbit coupling": {"100 T nm": 0.84, "1000 T nm": 30.0}}, "longitudinal_mean": {"r²SCAN": {"100 T nm": 0.42, "1000 T nm": 18.0}, "PBEsol": {"100 T nm": 0.51, "1000 T nm": 17.0}, "LAK": {"100 T nm": 0.4, "1000 T nm": 18.0}, "HSE06": {"100 T nm": 0.41, "1000 T nm": 18.0}, "r²SCAN with spin–orbit coupling": {"100 T nm": 0.42, "1000 T nm": 16.0}}, "in_r²SCAN_at_100_T_nm": {"field along x": {"current along x": 0.88, "current along y": 0.84, "current along z": 0.12}, "field along y": {"current along x": 2.2, "current along y": 0.3, "current along z": 0.18}, "field along z": {"current along x": 0.82, "current along y": 0.36, "current along z": 0.074}}}, "Fermi_surface": {"r²SCAN": {"rho_lambda_1e-16_ohm_m2": {"along a": 70.9, "along b": 34.4, "along c": 8.34, "mean": 18.4}, "mean_speed_1e5_m_s": 5.59, "ballistic_conductance_1e15_S_m2": {"(001)": 0.681, "(100)": 0.173, "(010)": 0.272, "(110)": 0.196, "(101)": 0.51, "(011)": 0.642, "(111)": 0.495}}, "PBEsol": {"rho_lambda_1e-16_ohm_m2": {"along a": 65.6, "along b": 33.1, "along c": 8.28, "mean": 18.1}, "mean_speed_1e5_m_s": 5.13, "ballistic_conductance_1e15_S_m2": {"(001)": 0.688, "(100)": 0.18, "(010)": 0.283, "(110)": 0.202, "(101)": 0.518, "(011)": 0.649, "(111)": 0.502}}, "LAK": {"rho_lambda_1e-16_ohm_m2": {"along a": 70.6, "along b": 34.1, "along c": 8.36, "mean": 18.4}, "mean_speed_1e5_m_s": 5.8, "ballistic_conductance_1e15_S_m2": {"(001)": 0.68, "(100)": 0.171, "(010)": 0.273, "(110)": 0.195, "(101)": 0.51, "(011)": 0.641, "(111)": 0.495}}, "HSE06": {"rho_lambda_1e-16_ohm_m2": {"along a": 71.6, "along b": 34.7, "along c": 8.34, "mean": 18.4}, "mean_speed_1e5_m_s": 6.44, "ballistic_conductance_1e15_S_m2": {"(001)": 0.68, "(100)": 0.169, "(010)": 0.269, "(110)": 0.193, "(101)": 0.51, "(011)": 0.641, "(111)": 0.494}}, "r²SCAN with spin–orbit coupling": {"rho_lambda_1e-16_ohm_m2": {"along a": 70.9, "along b": 34.3, "along c": 8.37, "mean": 18.4}, "mean_speed_1e5_m_s": 5.57, "ballistic_conductance_1e15_S_m2": {"(001)": 0.678, "(100)": 0.172, "(010)": 0.272, "(110)": 0.196, "(101)": 0.509, "(011)": 0.64, "(111)": 0.494}}}, "at_0_K": {"Hall_coefficient_1e-10_m3_C": {"r²SCAN": {"equal_mean_free_paths": {"field along a": -0.04, "field along b": 1.94, "field along c": 5.74, "mean": 2.55}, "equal_relaxation_times": {"field along a": 0.003, "field along b": 5.94, "field along c": 8.42, "mean": 4.79}}}, "largest_change_of_a_component_with_finer_meshes_and_sheets_in_r²SCAN": {"equal_mean_free_paths": {"1e-10_m3_C": 0.021, "percent_of_the_largest_component": 0.4}, "equal_relaxation_times": {"1e-10_m3_C": 0.023, "percent_of_the_largest_component": 0.3}}}, "copper_calculated_likewise": {"Hall_coefficient_at_295_K_1e-10_m3_C": {"with_the_phonons'_scattering": {"r²SCAN": -0.399, "PBEsol": -0.389, "RPBE": -0.477}, "equal_mean_free_paths": {"r²SCAN": -0.357, "PBEsol": -0.358, "LAK": -0.35, "HSE06": -0.375}, "equal_relaxation_times": {"r²SCAN": -0.452, "PBEsol": -0.453, "LAK": -0.444, "HSE06": -0.472}}, "transverse_magnetoresistance_at_100_T_nm_percent": {"r²SCAN": 0.027, "PBEsol": 0.027, "LAK": 0.027, "HSE06": 0.028}}, "structure_in_r²SCAN": {"conventional_cell": {"lengths_A": [4.2854, 10.7284, 3.9557], "angles_deg": [90.0, 90.0, 90.0]}, "primitive_vectors_A": [[2.1427, -5.3642, 0.0], [2.1427, 5.3642, 0.0], [0.0, 0.0, 3.9557]], "fractional_sites": [["Y", 0.8616, 0.1384, 0.25], ["Y", 0.1384, 0.8616, 0.75], ["Ge", 0.5848, 0.4152, 0.25], ["Ge", 0.4152, 0.5848, 0.75]]}, "notes_on_the_results": {"doubts": ["In HSE06 the program warned of a possible lower state, with a gap or unpaired spins, though true metals can get that warning too. None was searched for.", "For a field along at least one axis, the Hall coefficient's sign depends on the scattering.", "In r²SCAN its ρλ differs 8.5-fold between directions, so a polycrystal's Hall coefficient can lie far from this mean."]}, "run_times": ["r²SCAN relaxation of the crystal, with a search for lower electronic states, in our DFT code (4 atoms): 60 s on 32 vCPUs (AMD EPYC).", "r²SCAN Fermi sheets at 295 K, with their orbits in a magnetic field, in our DFT code (4 atoms): 41 s on 16 vCPUs (AMD EPYC).", "r²SCAN Fermi sheets at 0 K, with their orbits in a magnetic field, in our DFT code, 2 runs (4 atoms): 13 to 44 s each on 16 vCPUs (AMD EPYC, Intel Xeon).", "PBEsol Fermi sheets at 295 K, with their orbits in a magnetic field, in our DFT code (4 atoms): 69 s on 16 vCPUs (Intel Xeon).", "LAK Fermi sheets at 295 K, with their orbits in a magnetic field, in our DFT code (4 atoms): 56 s on 16 vCPUs (Intel Xeon).", "HSE06 Fermi sheets at 295 K, with their orbits in a magnetic field, in our DFT code (4 atoms): 72 s on 16 vCPUs (Intel Xeon).", "r²SCAN with spin–orbit coupling Fermi sheets at 295 K, with their orbits in a magnetic field, in our DFT code (4 atoms): 99 s on 16 vCPUs (AMD EPYC).", "r²SCAN phonons and their Hall coefficient, in our DFT code (4 atoms): 1,130 s on 32 vCPUs (AMD EPYC 9755).", "PBEsol relaxation of the crystal, with a search for lower electronic states, in our DFT code (4 atoms): 79 s on 32 vCPUs (Intel Xeon).", "PBEsol phonons and their Hall coefficient, in our DFT code (4 atoms): 1,400 s on 32 vCPUs (Intel Xeon).", "RPBE relaxation of the crystal, with a search for lower electronic states, in our DFT code (4 atoms): 85 s on 32 vCPUs (Intel Xeon).", "RPBE phonons and their Hall coefficient, in our DFT code (4 atoms): 1,232 s on 32 vCPUs (AMD EPYC 9755)."]}